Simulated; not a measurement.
{"material": "amorphous SiO₂/largely crystalline HfO₂ with an oxide layer of 75% In and 25% Ta", "family": "dipole layers between amorphous silica and largely crystalline hafnia", "design": {"dopant": "Ta", "codopant": "In", "share": 75}, "added_cations_1e14_per_cm2": {"In": 5.44, "Ta": 1.81}, "method": "Learned potentials made this structure. NEP89 quenched the two films, and PET-MAD relaxed them, and then, with every mass set to 25 u, melted the middle of the stack at 5000 K, held it at 3200 K for 4.5 ps, cooled it to 1400 K in 9 ps and then to 100 K, and relaxed it. r²SCAN at 500 eV (PAW, Γ point, dipole correction) then relaxed it for up to 12 steps, towards 0.12 eV/Å. Atoms tagged 0 stayed where the potentials put them, and those tagged 2 moved as one body. The undoped stacks' and crystalline oxides' values were calculated beforehand in the DFT code, with the same PAW files. A threshold shift is the vacuum step of a blank, which is the same stack with a layer of HfO₂, less this stack's.", "check_against_measurements": "This method missed its check: for six elements, differences between mean shifts were 0.32 V off, where 0.25 was allowed and predicting no change gives 0.44. That supports a large change's direction, and not its size. The other quantities are unchecked. No measured shift was compared for In.", "limits": "There is no silicon channel, gate metal or fixed charge, and the layer was put at the interface by hand. The potentials have no explicit long-range electrostatics. PET-MAD's energies favour large dipoles more than r²SCAN's do, so it probably exaggerates differences between layers. The slab's free faces can set its gap. The melt's height is fixed by an assumed volume for each oxide, which the added thickness mostly repeats.", "note": "This is one small glass. Its step scatters from glass to glass by 0.6 to 1.2 V, depending on the layer, so only the mean of many is a prediction. A state's shares are as the DFT code divides it among the atoms, and another division would give other shares.", "zero_of_the_shifts": "The blank only adds HfO₂ to HfO₂, which should shift nothing, yet its vacuum step lies 0.26 ± 0.05 V from that of the stack with no layer, for an unknown cause. So the zero of these shifts is unsure by about that much, and those from the blank were mostly more negative than the measured ones. This layer's mean shift is negative from the blank and positive from the stack with no layer, so the calculation doesn't show which way it moves a threshold.", "threshold_shift_of_all_cells_V": {"mean": -0.159, "standard_error": 0.066, "cells": 127, "mean_from_the_stack_with_no_layer": 0.106}, "r2SCAN": {"vacuum_step_hafnia_less_silica_eV": -1.877, "slab_gap_eV": 3.26, "highest_filled_state_shares": {"O": 0.94, "Si": 0.0, "Hf": 0.05, "In": 0.01, "Ta": 0.0}, "lowest_empty_state_shares": {"O": 0.51, "Si": 0.01, "Hf": 0.07, "In": 0.27, "Ta": 0.14}, "threshold_shift_V": 0.284, "largest_force_left_eV_per_angstrom": 0.139, "dopants": {"In": {"effective_coordination_number": 4.48, "oxygen_bond_angstrom": 2.106, "share_of_its_oxygens_on_Si": 0.35, "share_of_its_oxygens_on_Hf": 0.65}, "Ta": {"effective_coordination_number": 4.69, "oxygen_bond_angstrom": 1.913, "share_of_its_oxygens_on_Si": 0.1, "share_of_its_oxygens_on_Hf": 0.8}}, "Si_O_Si_bridges": 41, "oxygens_on_one_Si": 14, "O_O_bonds": 0}, "structure_from_the_learned_potentials": {"cell_angstrom": [10.5, 10.5, 29.0], "elements": "O O O Si O Si O Si O O O Si Si O Si O Si O O Si O O O Si Si O O O Si Si O Si O Si O Si O Si O Si O O Si O Si O O O O Si O O O O O O O O O O Si O Si O Si O O O O O Si O O O O O Hf O Hf Hf Hf Hf O O O O Hf O O Hf O O Hf O O Hf O O Hf O O O Hf O O O O Hf O Hf Hf O O O Hf O Hf O Hf O Hf O O Hf O O O O O O O O O O Hf Hf O Hf O Hf O O Hf O O O O O In O Ta In In O O O In O O O In Ta In O O O", "tags": "0001011001011100000101101101110001101010100110110100101011000011010100011111211122112121222222122211211121212212221112121112222121121121221221121111111111111111111111", "positions_angstrom": [[5.747, 2.725, 7.534], [1.735, 3.892, 5.565], [0.318, 4.396, 7.712], [6.117, 3.27, 9.035], [6.294, 5.914, 7.394], [6.474, 4.153, 14.498], [2.266, 4.404, 9.283], [0.259, 4.372, 6.084], [9.318, 0.576, 5.304], [10.255, 6.737, 12.614], [5.131, 6.697, 5.298], [1.171, 6.435, 13.301], [0.763, 4.912, 9.156], [0.73, 2.626, 12.0], [8.843, 1.992, 5.964], [10.344, 5.91, 5.681], [7.461, 5.685, 8.496], [9.013, 8.357, 5.944], [1.593, 8.544, 7.668], [5.912, 0.288, 13.956], [6.5, 4.325, 5.343], [5.578, 8.8, 9.725], [8.576, 2.679, 11.778], [5.953, 2.95, 5.945], [1.458, 8.095, 9.219], [7.92, 8.796, 10.911], [3.918, 0.04, 8.53], [10.238, 4.172, 10.199], [2.082, 3.427, 12.458], [4.211, 8.932, 8.892], [9.634, 3.344, 5.474], [9.035, 6.769, 6.146], [1.346, 0.962, 8.336], [3.554, 4.51, 10.246], [6.407, 1.169, 12.68], [6.416, 5.857, 5.765], [0.453, 8.999, 10.064], [2.049, 9.017, 6.185], [6.366, 2.403, 10.396], [10.226, 0.905, 8.367], [7.149, 6.549, 9.828], [4.352, 7.884, 7.637], [3.193, 3.701, 6.293], [0.809, 6.555, 9.367], [6.607, 7.905, 10.634], [0.735, 9.336, 5.328], [2.966, 8.364, 9.79], [6.423, 3.774, 12.89], [9.304, 1.963, 7.533], [6.954, 2.512, 11.924], [8.743, 6.346, 7.718], [9.842, 10.011, 7.64], [3.664, 5.954, 10.854], [4.4, 3.028, 5.38], [1.753, 4.995, 12.786], [3.531, 5.275, 6.774], [0.973, 6.264, 14.914], [4.876, 4.209, 9.393], [7.236, 1.981, 5.629], [2.794, 10.474, 6.293], [9.833, 9.723, 6.04], [7.792, 6.409, 5.19], [9.98, 2.707, 10.93], [6.71, 5.716, 14.952], [3.943, 6.858, 6.401], [9.921, 1.431, 9.906], [7.516, 4.09, 8.813], [2.795, 2.735, 13.726], [2.828, 7.73, 5.587], [3.059, 2.506, 7.416], [2.815, 0.906, 7.645], [7.31, 10.258, 14.668], [9.386, 7.912, 15.854], [4.224, 5.195, 17.755], [7.074, 7.664, 17.974], [9.129, 7.864, 20.188], [0.448, 5.572, 23.379], [2.318, 2.756, 19.987], [3.678, 2.402, 15.378], [0.38, 1.259, 19.728], [2.198, 8.236, 22.275], [7.446, 5.572, 23.379], [9.382, 0.109, 19.564], [9.241, 5.447, 19.826], [7.448, 6.825, 21.796], [5.75, 0.148, 19.757], [9.197, 8.236, 22.278], [5.582, 2.723, 20.138], [7.445, 4.101, 21.992], [5.694, 2.985, 22.281], [0.446, 9.351, 21.992], [9.195, 4.424, 23.807], [7.448, 0.32, 23.385], [7.445, 1.574, 21.804], [5.679, 7.966, 20.121], [0.447, 0.319, 23.386], [5.701, 9.673, 23.807], [2.197, 4.422, 23.809], [2.336, 3.88, 18.324], [2.026, 3.203, 16.346], [7.449, 9.353, 21.988], [2.22, 0.164, 19.958], [5.762, 3.9, 18.557], [2.297, 0.776, 15.497], [5.692, 1.617, 23.758], [4.046, 2.641, 17.989], [2.195, 6.865, 23.747], [0.29, 6.738, 19.708], [5.696, 6.867, 23.749], [3.945, 5.572, 23.377], [5.144, 6.236, 16.081], [3.943, 4.099, 21.989], [9.195, 9.671, 23.81], [9.198, 1.615, 23.758], [2.28, 9.193, 18.482], [9.243, 2.666, 20.152], [3.953, 6.541, 19.715], [2.194, 1.612, 23.76], [7.494, 6.608, 19.645], [5.694, 4.426, 23.804], [5.596, 9.135, 18.376], [5.667, 5.412, 19.916], [9.595, 1.36, 15.898], [2.194, 2.982, 22.284], [0.446, 6.824, 21.794], [3.947, 6.825, 21.794], [2.199, 9.67, 23.805], [3.924, 10.373, 18.03], [9.199, 6.865, 23.751], [7.068, 10.296, 17.363], [2.22, 7.951, 20.158], [0.446, 1.572, 21.802], [0.502, 8.119, 18.238], [0.407, 2.772, 18.114], [9.195, 2.984, 22.283], [3.997, 1.257, 19.64], [3.944, 1.573, 21.802], [5.699, 8.236, 22.275], [5.439, 1.307, 15.203], [3.949, 0.319, 23.385], [3.951, 9.352, 21.991], [0.997, 0.307, 17.799], [7.567, 1.395, 16.148], [0.447, 4.099, 21.992], [5.407, 8.292, 16.131], [4.683, 9.788, 13.663], [2.174, 5.475, 19.521], [0.262, 5.64, 17.619], [7.516, 8.631, 16.066], [7.368, 5.038, 18.066], [0.437, 7.182, 16.474], [9.676, 7.958, 11.176], [4.099, 6.984, 12.47], [2.222, 7.701, 13.081], [5.961, 7.502, 12.045], [3.902, 7.838, 18.208], [7.608, 1.096, 19.723], [4.986, 4.021, 15.291], [7.371, 2.419, 17.956], [3.994, 6.67, 14.616], [3.434, 8.779, 14.922], [0.87, 1.546, 16.45], [9.117, 3.936, 18.44], [3.264, 3.355, 11.354], [7.514, 3.146, 15.197], [1.992, 8.442, 16.324]]}, "structure_after_r2SCAN": {"cell_angstrom": [10.5, 10.5, 29.0], "elements": "O O O Si O Si O Si O O O Si Si O Si O Si O O Si O O O Si Si O O O Si Si O Si O Si O Si O Si O Si O O Si O Si O O O O Si O O O O O O O O O O Si O Si O Si O O O O O Si O O O O O Hf O Hf Hf Hf Hf O O O O Hf O O Hf O O Hf O O Hf O O Hf O O O Hf O O O O Hf O Hf Hf O O O Hf O Hf O Hf O Hf O O Hf O O O O O O O O O O Hf Hf O Hf O Hf O O Hf O O O O O In O Ta In In O O O In O O O In Ta In O O O", "tags": "0001011001011100000101101101110001101010100110110100101011000011010100011111211122112121222222122211211121212212221112121112222121121121221221121111111111111111111111", "positions_angstrom": [[5.747, 2.725, 7.534], [1.735, 3.892, 5.565], [0.318, 4.396, 7.712], [6.119, 3.266, 9.013], [6.294, 5.914, 7.394], [6.386, 3.798, 14.525], [2.284, 4.593, 9.258], [0.259, 4.372, 6.084], [9.318, 0.576, 5.304], [10.242, 6.642, 12.371], [5.131, 6.697, 5.298], [1.165, 6.256, 13.0], [0.735, 4.933, 9.16], [0.705, 2.477, 11.946], [8.843, 1.992, 5.964], [10.344, 5.91, 5.681], [7.461, 5.685, 8.496], [9.013, 8.357, 5.944], [1.593, 8.544, 7.668], [5.734, -0.149, 13.524], [6.5, 4.325, 5.343], [5.55, 8.78, 9.755], [8.52, 2.579, 11.744], [5.953, 2.95, 5.945], [1.456, 8.112, 9.219], [7.953, 8.874, 10.752], [3.918, 0.04, 8.53], [10.25, 4.109, 10.188], [2.094, 3.285, 12.265], [4.202, 8.925, 8.891], [9.634, 3.344, 5.474], [9.035, 6.769, 6.146], [1.346, 0.962, 8.336], [3.585, 4.507, 10.205], [6.374, 0.854, 12.412], [6.416, 5.857, 5.765], [0.502, 9.064, 10.066], [2.049, 9.017, 6.185], [6.332, 2.331, 10.319], [10.226, 0.905, 8.367], [7.181, 6.556, 9.822], [4.352, 7.884, 7.637], [3.193, 3.701, 6.293], [0.701, 6.595, 9.381], [6.659, 7.929, 10.6], [0.735, 9.336, 5.328], [2.975, 8.302, 9.782], [6.292, 3.425, 12.918], [9.304, 1.963, 7.533], [6.901, 2.308, 11.845], [8.743, 6.346, 7.718], [9.842, 10.011, 7.64], [3.858, 5.87, 10.929], [4.4, 3.028, 5.38], [1.736, 4.865, 12.397], [3.531, 5.275, 6.774], [0.896, 5.836, 14.556], [4.888, 4.22, 9.324], [7.236, 1.981, 5.629], [2.794, 10.474, 6.293], [9.833, 9.723, 6.04], [7.792, 6.409, 5.19], [9.94, 2.644, 10.907], [6.469, 5.4, 14.87], [3.943, 6.858, 6.401], [9.878, 1.375, 9.893], [7.516, 4.09, 8.813], [2.844, 2.638, 13.541], [2.828, 7.73, 5.587], [3.059, 2.506, 7.416], [2.815, 0.906, 7.645], [7.063, 9.7, 14.259], [9.022, 7.174, 15.495], [3.647, 4.598, 17.458], [6.432, 6.876, 17.348], [8.695, 7.199, 19.685], [0.059, 4.936, 22.892], [1.894, 2.16, 19.462], [3.53, 1.971, 15.194], [0.038, 0.679, 19.233], [1.81, 7.6, 21.787], [7.058, 4.936, 22.892], [9.083, -0.528, 19.078], [8.901, 4.816, 19.163], [7.06, 6.189, 21.308], [5.356, -0.418, 19.276], [8.808, 7.6, 21.79], [5.105, 2.15, 19.64], [7.057, 3.465, 21.504], [5.306, 2.349, 21.794], [0.058, 8.715, 21.504], [8.807, 3.788, 23.319], [7.06, -0.316, 22.898], [7.056, 0.938, 21.316], [5.321, 7.375, 19.616], [0.059, -0.317, 22.898], [5.313, 9.037, 23.319], [1.809, 3.786, 23.321], [1.825, 3.44, 17.869], [1.658, 2.646, 15.893], [7.061, 8.717, 21.5], [1.844, -0.443, 19.519], [5.299, 3.288, 18.042], [2.182, 0.259, 15.053], [5.304, 0.981, 23.27], [3.632, 2.012, 17.434], [1.807, 6.229, 23.259], [-0.065, 6.093, 19.24], [5.308, 6.232, 23.262], [3.557, 4.936, 22.89], [4.775, 5.906, 15.982], [3.555, 3.463, 21.502], [8.806, 9.035, 23.322], [8.81, 0.979, 23.27], [1.904, 8.606, 18.04], [8.87, 2.029, 19.688], [3.555, 5.927, 19.25], [1.806, 0.976, 23.272], [7.085, 5.958, 19.131], [5.306, 3.791, 23.316], [5.245, 8.592, 17.87], [5.275, 4.808, 19.426], [9.345, 0.713, 15.392], [1.806, 2.346, 21.796], [0.058, 6.188, 21.306], [3.559, 6.189, 21.306], [1.811, 9.034, 23.317], [3.551, 9.756, 17.572], [8.811, 6.23, 23.264], [6.873, 9.622, 16.95], [1.906, 7.354, 19.672], [0.058, 0.936, 21.314], [0.113, 7.544, 17.847], [-0.042, 2.176, 17.584], [8.806, 2.348, 21.795], [3.59, 0.682, 19.155], [3.556, 0.937, 21.314], [5.311, 7.6, 21.787], [5.281, 0.846, 14.819], [3.561, -0.316, 22.897], [3.563, 8.716, 21.503], [0.734, -0.215, 17.328], [7.321, 0.787, 15.747], [0.058, 3.463, 21.504], [4.998, 8.062, 15.711], [4.451, 9.418, 13.214], [1.764, 4.853, 19.299], [0.31, 5.042, 17.183], [7.155, 7.951, 15.504], [6.945, 4.376, 17.633], [0.173, 6.641, 16.071], [9.656, 7.928, 10.998], [4.226, 7.052, 12.447], [2.175, 7.567, 12.928], [6.145, 7.507, 12.064], [3.571, 7.171, 17.645], [7.274, 0.371, 19.271], [4.967, 3.527, 15.442], [6.963, 1.72, 17.571], [3.819, 6.246, 14.394], [3.087, 8.653, 14.666], [0.601, 0.986, 15.95], [8.613, 3.182, 17.94], [3.24, 3.203, 11.126], [7.455, 2.741, 15.135], [1.58, 8.03, 15.947]]}, "run_times": ["melt and quench of 2 cells with the learned potential PET-MAD, 64 runs (166 atoms): 2,047 to 6,101 s each on 4 vCPUs (AMD EPYC, Intel Xeon).", "r²SCAN relaxation, 128 runs (166 atoms): 127 to 1,337 s each on 16 vCPUs (AMD EPYC, Intel Xeon).", "HSE06 single point, 4 runs (166 atoms): 655 to 1,292 s each on 16 vCPUs (AMD EPYC, Intel Xeon)."]}